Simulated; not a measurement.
{"formula": "CsK3S2", "space_group": "P-4m2", "property": "relaxed structure and formation energy", "method": {"name": "r²SCAN+rVV10", "program": "dft"}, "notes": ["A learned potential took the relaxation's first steps, and DFT finished it. No distortion of lower symmetry was looked for, except any that an order of spins or orbitals brings, so the crystal may be unstable against one.", "The hull is built from a list of measured and predicted phases of these elements, in the same method. Most of those were relaxed by a learned potential and then loosely by DFT, which in a few left the potential's cell as it was.", "A label such as K1 counts that element's sites, in the structure's order.", "The formation energy is relative to bcc Cs, bcc K and orthorhombic S₈.", "The gap in r²SCAN+rVV10 is typically 20 to 30% too narrow, by our tests."], "values": {"formation_energy_eV_per_atom": -1.239, "energy_above_hull_meV_per_atom": 49, "cohesive_energy_eV_per_atom": 2.85, "band_gap_eV": 2.26, "gap_is_direct": false, "least_direct_gap_eV": 2.47, "density_g_per_cm3": 2.41, "volume_Å3_per_atom": 36.12, "magnetic_order": "none", "dimensions_of_bonding": 3, "is_polar": false, "nearest_neighbours_Å": {"K–S": 3.21, "Cs–S": 3.35}, "neighbours": {"Cs": "4 S at 3.35 Å [CsS₄ tetrahedron]", "K1": "4 S at 3.35 Å [KS₄ tetrahedron]", "K2": "4 S at 3.21 Å [KS₄ tetrahedron]", "K3": "4 S at 3.21 Å [KS₄ tetrahedron]", "S": "6 K (4 at 3.21 and 2 at 3.35 Å) and 2 Cs at 3.35 Å [SK₆Cs₂ cube]"}, "shortest_distances_of_other_pairs_Å": {"Cs–K": 3.78, "K–K": 3.78}, "lowest_mixture_of_other_formulas": [{"formula": "K2S", "space_group": "Fm-3m", "share_of_atoms": 0.5, "formation_energy_eV_per_atom": -1.27, "structure_is_from": "the Materials Project"}, {"formula": "CsKS", "space_group": "Pnma", "share_of_atoms": 0.5, "formation_energy_eV_per_atom": -1.305, "structure_is_by_analogy": true}], "energy_above_that_mixture_meV_per_atom": 49}, "structure": {"cell": {"a": 5.352, "c": 7.567}, "sites": [["Cs", "1a", 0, 0, 0], ["K", "1b", 0.5, 0.5, 0], ["K", "1c", 0.5, 0.5, 0.5], ["K", "1d", 0, 0, 0.5], ["S", "2g", 0, 0.5, 0.2667]], "relaxed_in": "r²SCAN+rVV10", "before_relaxation": {"source": "a calculated one from the Open Quantum Materials Database", "space_group": "P-4m2", "cell": {"a": 5.4, "c": 7.651}, "sites": [["Cs", "1a", 0, 0, 0], ["K", "1b", 0.5, 0.5, 0], ["K", "1c", 0.5, 0.5, 0.5], ["K", "1d", 0, 0, 0.5], ["S", "2g", 0, 0.5, 0.2646]]}}, "notes_on_the_results": {"notes": ["Another structure of this formula, one from Alexandria in space group Pmc2_1, lies 34 meV per atom below the crystal. That structure has a formation energy of −1.273 eV per atom and 32.4 Å³ per atom, and is listed with 12 atoms in its primitive cell. On its own mesh of k-points, that structure's gap is 2.8 eV in r²SCAN+rVV10.", "No moments survive from a start with parallel spins.", "The band gap is indirect, from M to Γ. The least direct gap lies at Γ."], "on_the_method": {"known_error": "On compounds with a large volume per atom in our tests, it missed measured formation enthalpies by 0.06 eV per atom and volumes by 1.7% on average. Its competing phases and elements may have used any of our builds. Put on one zero, their energies agreed within 0.13 meV per atom in nine of ten, but about one magnetic run in fifty ended in another state."}}, "run_times": {"relaxation_and_ground_state": ["The learned potential PET-MAD, first guess at the structure, which DFT may not use (6 atoms): 16 s on 4 vCPUs (AMD EPYC).", "r²SCAN+rVV10 single point (6 atoms, 36 k-points, spin-polarised): 17 s on 4 vCPUs (Intel Xeon).", "r²SCAN+rVV10 relaxation (6 atoms, 36 k-points, 6 steps): 15 s on 4 vCPUs (Intel Xeon).", "r²SCAN+rVV10 relaxation (6 atoms, 245 k-points, 2 steps): 14 s on 16 vCPUs (Intel Xeon).", "r²SCAN+rVV10 single point with band energies, 2 runs (6 atoms, 36 k-points): 12 s (bands at 6 k-points) and 14 s (bands at 40 k-points) on 4 vCPUs (Intel Xeon).", "Together these used 8.7 vCPU-minutes."]}}